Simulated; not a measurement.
{"formula": "Zn3As2", "space_group": "P4_2/nmc", "property": "relaxed structure and formation energy", "method": {"name": "r²SCAN", "program": "dft", "known_error": "On compounds other than oxides and halides in our tests, it missed measured formation enthalpies by 0.06 eV per atom and volumes by 1.6% on average. Its competing phases and elements may have used any of our builds. Put on one zero, their energies agreed within 0.13 meV per atom in nine of ten, but about one magnetic run in fifty ended in another state."}, "notes": ["A learned potential took the relaxation's first steps, and DFT finished it. No distortion of lower symmetry was looked for, except any that an order of spins or orbitals brings, so the crystal may be unstable against one.", "The hull is built from a list of measured and predicted phases of these elements, in the same method. Most of those were relaxed by a learned potential and then loosely by DFT, which in a few left the potential's cell as it was.", "A label such as Zn1 counts that element's sites, in the structure's order.", "The formation energy is relative to hcp Zn and black As (not its usual form)."], "caution": "Some of these results are doubtful; see the notes after them.", "structure": {"origin_choice": 2, "cell": {"a": 8.32, "c": 11.728}, "sites": [["Zn", "8g", 0.25, 0.0305, 0.1365], ["Zn", "8g", 0.25, 0.5024, 0.3948], ["Zn", "8g", 0.25, 0.5292, 0.8611], ["As", "4c", 0.75, 0.25, 0.0012], ["As", "4d", 0.25, 0.25, 0.4963], ["As", "8f", 0.0015, 0.9985, 0.25]], "relaxed_in": "r²SCAN", "before_relaxation": {"source": "a calculated one from the Open Quantum Materials Database", "space_group": "P4_2/nmc", "origin_choice": 2, "cell": {"a": 8.394, "c": 11.853}, "sites": [["Zn", "8g", 0.25, 0.0269, 0.1345], ["Zn", "8g", 0.25, 0.5036, 0.3965], ["Zn", "8g", 0.25, 0.5262, 0.859], ["As", "4c", 0.75, 0.25, 0.0048], ["As", "4d", 0.25, 0.25, 0.4968], ["As", "8f", 0.0033, 0.9967, 0.25]]}}, "values": {"formation_energy_eV_per_atom": -0.22, "energy_above_hull_meV_per_atom": 0, "cohesive_energy_eV_per_atom": 2.25, "band_gap_eV": 0.23, "gap_is_direct": true, "least_direct_gap_eV": 0.23, "density_g_per_cm3": 5.66, "volume_Å3_per_atom": 20.29, "magnetic_order": "none", "dimensions_of_bonding": 3, "is_polar": false, "nearest_neighbours_Å": {"Zn–As": 2.41}, "neighbours": {"Zn1": "4 As (1 at 2.46, 2 at 2.47 and 1 at 2.84 Å) and 3 Zn (1 at 3.04 and 2 at 3.13 Å) [ZnAs₄ tetrahedron, uneven bonds, angles 103 to 116°]", "Zn2": "4 As (2 at 2.41 and 2 at 2.68 Å) and 5 Zn (1 at 3.04, 2 at 3.13 and 2 at 3.16 Å) [ZnAs₄ tetrahedron, uneven bonds, angles 101 to 119°]", "Zn3": "4 As (1 at 2.45, 2 at 2.48 and 1 at 2.81 Å) and 2 Zn at 3.16 Å [ZnAs₄ tetrahedron, uneven bonds, angles 102 to 115°]", "As1": "6 Zn (2 at 2.41, 2 at 2.45 and 2 at 2.84 Å)", "As2": "6 Zn (2 at 2.41, 2 at 2.46 and 2 at 2.81 Å)", "As3": "6 Zn (2 at 2.47, 2 at 2.48 and 2 at 2.68 Å)"}, "lowest_mixture_of_other_formulas": [{"formula": "ZnAs", "space_group": "Pbca", "share_of_atoms": 0.8, "formation_energy_eV_per_atom": -0.198, "structure_is_from": "the Materials Project"}, {"formula": "Zn", "share_of_atoms": 0.2}], "energy_above_that_mixture_meV_per_atom": -61}, "measured": ["Measured on Zn3As2 (tetragonal): band gap 0.93 eV (300 K).", "Measured on Zn3As2 (I41/acd): band gap 1.0 eV.", "Measured on Zn3As2 (α): band gap 0.93 eV (298 K).", "Measured: density 5.578 g/cm³ (D5_9, tetragonal).", "Measured: formation enthalpy -136 kJ/mol.", "Measured: formation enthalpy -136 kJ/mol, or -0.282 eV/atom.", "Measured: volume 20.33 Å³/atom (diffraction)."], "notes_on_the_results": {"notes": ["With a gap as narrow as this crystal's, r²SCAN can put the wrong valley lowest, as it does in Ge.", "Through its 4 As, Zn1 shares edges with 4 Zn, and corners with 12 Zn (Zn–As–Zn 96 to 173°). Through its 4 As, Zn2 shares edges with 5 Zn, and corners with 10 Zn (Zn–As–Zn 109 to 171°). Through its 4 As, Zn3 shares edges with 3 Zn, and corners with 14 Zn (Zn–As–Zn 96 to 173°).", "Another structure of this formula, one from the Materials Project in space group I4_1/acd, lies 1 meV per atom below the crystal, which counts as a tie, and has nearly the same volume.", "The relaxed crystal is itself among the listed phases, one from the Materials Project, and the Materials Project or the COD lists a sample in its space group.", "No moments survive from a start with parallel spins.", "The band gap is direct, at Γ.", "In r²SCAN, a gap as narrow as this crystal's is often half the real one, or less."]}, "run_times": {"relaxation_and_ground_state": ["The learned potential PET-MAD, first guess at the structure, which DFT may not use (40 atoms): 15 s on 4 vCPUs (AMD EPYC).", "r²SCAN single point, 3 runs (40 atoms): from 14 s (18 k-points, spin-polarised) to 21 s (64 k-points) on 16 vCPUs (AMD EPYC), summing to 50 s.", "r²SCAN single point (40 atoms, 3×3×3 k-mesh, light settings): 17 s on 4 vCPUs (AMD EPYC).", "r²SCAN relaxation (40 atoms, 36 k-points, 4 steps): 23 s on 16 vCPUs (AMD EPYC).", "r²SCAN single point with band energies, 2 runs (40 atoms, 36 k-points): 15 s (bands at 4 k-points) and 35 s (bands at 42 k-points) on 16 vCPUs (AMD EPYC).", "Together these used 35 vCPU-minutes."]}}